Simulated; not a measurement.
{"formula": "CrFe11Si4", "space_group": "R-3m", "property": "Bader charges", "method": {"name": "r²SCAN, with Bader's analysis of the density", "program": "our DFT code", "known_error": "In our tests on over 100 crystals, our DFT code's and VASP's mean charges of an element differed by 0.01 e in the median, and by about 0.3 e at most, in perchlorates, where our DFT code's match a calculation with all the electrons."}, "notes": ["Sites are numbered by element in the order of the structure's list, and are given only where an element's atoms differ by 0.05 e or more.", "A Bader charge is not an oxidation state: in a salt it's usually smaller, and in an alloy it also counts how the atoms share the space.", "Our own script averages the atoms' charges, and gives any maximum of the density on a bond between two like atoms of a non-metal or metalloid to those atoms.", "Electrons between the atoms, as in an electride, count as an atom's unless the density has a maximum there.", "The remaining notes are on the crystal's structure and ground state.", "r²SCAN puts the magnetic metals Cr, Fe and Co too low in energy beside many of their compounds, so one that has been made can seem unstable, most of all where that element is among its competing phases.", "r²SCAN can give a metal moments that are too large, or that the real one lacks, and can choose the wrong order."], "structure": {"cell": {"a": 3.983, "c": 38.78}, "sites": [["Cr", "3a", 0, 0, 0], ["Fe", "3b", 0, 0, 0.5], ["Fe", "6c", 0, 0, 0.0615], ["Fe", "6c", 0, 0, 0.1877], ["Fe", "6c", 0, 0, 0.25], ["Fe", "6c", 0, 0, 0.3139], ["Fe", "6c", 0, 0, 0.4373], ["Si", "6c", 0, 0, 0.1249], ["Si", "6c", 0, 0, 0.3752]], "relaxed_in": "r²SCAN", "starting_structure": "a calculated one from the Materials Project"}, "values": {"mean_charges_e": {"Cr": 0.6, "Fe": 0.01, "Si": -0.17}, "charges_of_unlike_sites_e": {"Fe1": 0.23, "Fe2": -0.08, "Fe3": -0.05, "Fe4": 0.24, "Fe5": -0.15, "Fe6": -0.04}, "mean_basin_volumes_Å3": {"Cr": 9.6, "Fe": 10.7, "Si": 12.5}}, "ground_state": {"method": "r²SCAN", "program": "our DFT code", "energy_above_hull_meV_per_atom": 44, "magnetic_order": "antiferromagnetic"}, "run_times": {"this_property": ["Our DFT code, r²SCAN single point with Bader charges (32 atoms, 578 k-points, spin-polarised): 2.2 min on 16 vCPUs (AMD EPYC)."]}}